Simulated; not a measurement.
{"formula": "CeMgTcN3", "space_group": "P2_1/m", "property": "band gap", "method": {"name": "HSE06, without phonons or spin–orbit coupling, but for the values that name the coupling", "program": "dft", "known_error": "In our three tests on gaps that end in an empty f level, HSE06 without spin–orbit coupling lay 0 to 1.1 eV above the measured optical gap."}, "notes": ["HSE06's band edges were sought on its k-mesh, at points where the ground state's bands lie at or near their edges, and where its own levels pointed to a narrower gap. So a place that symmetry doesn't fix is usually taken from those bands, and is only rough.", "Coordinates of k are in the reciprocal axes of the conventional cell."], "structure": {"cell": {"a": 5.699, "b": 3.162, "c": 8.422, "beta": 106.98}, "sites": [["Ce", "2e", 0.0304, 0.25, 0.2153], ["Mg", "2e", 0.6415, 0.25, 0.4191], ["Tc", "2e", 0.5039, 0.25, 0.876], ["N", "2e", 0.1852, 0.25, 0.6743], ["N", "2e", 0.2546, 0.25, 0.0081], ["N", "2e", 0.6553, 0.25, 0.6723]], "relaxed_in": "r²SCAN", "starting_structure": "a calculated one from the Alexandria database"}, "values": {"band_gap_eV": 0.92, "gap_type": "indirect", "valence_top_at": "near k = (0, 0.46, 0)", "conduction_bottom_at": "near k = (0.4, 0, −0.23)", "least_direct_gap_eV": 0.98, "least_direct_gap_at": "near k = (0.43, 0, −0.11)", "band_gap_with_spin_orbit_eV": 0.91}, "ground_state": {"method": "r²SCAN", "program": "dft", "energy_above_hull_meV_per_atom": 73, "band_gap_eV": 0.44, "magnetic_order": "none"}, "notes_on_the_results": {"notes": ["The gap with spin–orbit coupling is HSE06's, less the 0.01 eV that the coupling takes from the gap in r²SCAN on this structure."]}, "run_times": {"this_property": ["HSE06 single point with band energies (12 atoms, 135 k-points, bands at 12 k-points): 5.4 min on 16 vCPUs (Intel Xeon).", "HSE06 single point (12 atoms, 135 k-points): 57 s on 16 vCPUs (AMD EPYC).", "r²SCAN+SOC single point with band energies (12 atoms, 120 k-points, with a search for the band edges over many further k-points): 14 s on 16 vCPUs (Intel Xeon).", "Together these used 1.8 vCPU-hours.", "Of these, the runs added for a study of the band edges with spin–orbit coupling (methods run: r²SCAN+SOC) used 3.7 vCPU-minutes.", "A calculation may also rest on runs that weren't added for it."]}}